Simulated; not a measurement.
{"formula": "Cr3CoN", "space_group": "Cmcm", "property": "electric field gradients and quadrupole couplings", "method": {"name": "r²SCAN", "program": "dft", "known_error": "In our tests on 74 crystals, none a known magnet or with a U, 83 quadrupole couplings lay typically 10% from the measured ones, but small ones can be far off, and in four salts with nearly degenerate d orbitals Fe's Mössbauer splittings were mostly 1.6 to 3 times too large."}, "notes": ["The gradients are for atoms at rest. Vzz is the tensor's principal value of largest size. A coupling is the size of eQVzz/h, for the isotope's tabulated quadrupole moment Q (Stone, IAEA, INDC(NDS)-0833, 2021). A site's number counts its element's sites in the structure's order.", "The gradients are those of the magnetic state, whose order, uneven filling of the orbitals or slight distortion can give a site a gradient or an asymmetry that the structure's symmetry forbids. Where it makes a site's atoms differ, the largest is given. An NQR line leaves out the hyperfine field of that order, which would split it.", "The remaining notes are on the crystal's structure and ground state.", "r²SCAN can give a metal moments that are too large, or that the real one lacks, and can choose the wrong order.", "r²SCAN puts the magnetic metals Cr, Fe and Co too low in energy beside many of their compounds, so this crystal's energy above the hull may be too high."], "caution": "Some of these results are doubtful; see the notes after them.", "structure": {"cell": {"a": 2.724, "b": 10.288, "c": 7.872}, "sites": [["Cr", "4c", 0, 0.0292, 0.25], ["Cr", "8f", 0, 0.361, 0.0343], ["Co", "4c", 0, 0.7482, 0.25], ["N", "4a", 0, 0, 0]], "relaxed_in": "r²SCAN", "starting_structure": "a calculated one from the Alexandria database"}, "values": {"sites": {"Cr1": {"Vzz_1e21_V_per_m2": -2.6, "asymmetry": 0.22, "isotope": "53Cr", "quadrupole_coupling_size_MHz": 9.44, "highest_NQR_line_MHz": 4.76}, "Cr2": {"Vzz_1e21_V_per_m2": 3.94, "asymmetry": 0.5, "isotope": "53Cr", "quadrupole_coupling_size_MHz": 14.3, "highest_NQR_line_MHz": 7.44}, "Co": {"Vzz_1e21_V_per_m2": -4.47, "asymmetry": 0.69, "Vzz_axis": "along c", "isotope": "59Co", "quadrupole_coupling_size_MHz": 45.4, "highest_NQR_line_MHz": 9.22}, "N": {"Vzz_1e21_V_per_m2": -0.49, "asymmetry": 0.5, "isotope": "14N", "quadrupole_coupling_size_MHz": 0.242, "highest_NQR_line_MHz": 0.211}}}, "ground_state": {"method": "r²SCAN", "program": "dft", "energy_above_hull_meV_per_atom": 238, "magnetic_order": "antiferromagnetic"}, "notes_on_the_results": {"notes": ["By Löwdin's projections, Co's d orbitals hold 7.78 electrons, and dxy + dx²−y² − (dxz + dyz)/2 − dz² is −0.03, with z along the axis of Vzz. These counts move charge from anions to cations, so they compare only between sites with like neighbours, and to about 0.03 electron. A positive imbalance makes Vzz more positive, but uneven p orbitals, which aren't counted, often outweigh it.", "At Cr1, Cr2 and N, a coarser mesh of k-points may change the gradient by up to a quarter, or by 0.04 × 10²¹ V/m² where it is small.", "The remaining notes are on the crystal's structure and ground state.", "Another structure of this formula, one built by analogy with a form of Cr₃IrN, in space group P-4m2, lies 20 meV per atom below the crystal.", "In its magnetic order, a distortion strains the crystal by up to 0.6% and shifts atoms by up to 0.05 Å, which is averaged out in the structure that is given."]}, "run_times": {"this_property": ["r²SCAN single point with electric field gradients, 2 runs (20 atoms, spin-polarised): 54 s (384 k-points) and 3.4 min (900 k-points) on 16 vCPUs.", "r²SCAN single point (20 atoms, 384 k-points, spin-polarised): 75 s on 16 vCPUs (AMD EPYC).", "Together these used 89 vCPU-minutes."]}}